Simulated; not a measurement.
{"formula": "Sr4AuBi2Sb2", "space_group": "C2/m", "property": "orbital make-up of the electronic states", "method": {"name": "r²SCAN+rVV10, with Löwdin's projections of the states", "program": "our DFT code", "known_error": "In our tests on 61 crystals, our DFT code and VASP agreed within 0.05 eV on a centre and 1 point on a share nine times in ten, but another choice of orbitals often changes a share by 10 to 60% of itself, and typically moves a centre by 0.1 eV, or by 0.3 for an early metal's d and 0.7 for a metal's p."}, "notes": ["Our DFT code projects the states on free atoms' orbitals, made orthogonal by Löwdin's method, and our own script averages over energy, so counts and shares are approximate.", "A shell's centre is the mean energy of the middle 80% of its filled states, over all its element's atoms, and its marks are the means around their 10% and 90% points. Its count includes its share of the bonds, so a formally empty shell has one too.", "Energies are from the Fermi level, and states are counted down to −12 eV, or −17 for Bi 6s, Bi 6p, Sb 5s and Sb 5p. A shell may have gaps between its marks, so its centre is a mean and needn't be a level. Weight in a distant band can pull a mark far out, and the centre too.", "Densities of states are of both spins, and are converged to about 5%, except beside narrow peaks and in dips. Those at the Fermi level are averaged over about 0.1 eV, so beside a steep edge they take in its tail.", "The rest of the states lies in shells that aren't named, such as most elements' outer s, or in no orbital, as between the atoms. Most metals' empty p shells aren't projected on, so their neighbours' counts and shares take in part of that weight.", "The empty d shell of Sr is projected on for the shares, and not for the counts.", "The d shell of Sr is wide enough to take in part of the neighbours' states, so its weight at the Fermi level can be too high.", "These states are calculated without spin–orbit coupling, which would split Au 5d, Bi 6p and Sb 5p."], "structure": {"cell": {"a": 13.44, "b": 8.919, "c": 5.235, "beta": 92.76}, "sites": [["Sr", "8j", 0.1328, 0.2441, 0.7429], ["Au", "2a", 0, 0, 0], ["Bi", "4i", 0.437, 0, 0.746], ["Sb", "4i", 0.1766, 0, 0.256]], "relaxed_in": "r²SCAN+rVV10", "starting_structure": "a calculated one from the Alexandria database"}, "values": {"filled_shells": {"Au 5d": {"electrons_per_atom": 9.8, "centre_eV": -5.34, "lower_mark_eV": -5.6, "upper_mark_eV": -4.9}, "Bi 6s": {"electrons_per_atom": 1.9, "centre_eV": -10.86, "lower_mark_eV": -12.2, "upper_mark_eV": -7.6}, "Bi 6p": {"electrons_per_atom": 4.1, "centre_eV": -2.36, "lower_mark_eV": -4.3, "upper_mark_eV": -0.7}, "Sb 5s": {"electrons_per_atom": 1.8, "centre_eV": -9.37, "lower_mark_eV": -9.9, "upper_mark_eV": -6.7}, "Sb 5p": {"electrons_per_atom": 4.6, "centre_eV": -2.22, "lower_mark_eV": -4.5, "upper_mark_eV": -1.3}}, "states_at_the_fermi_level_per_eV_per_atom": 0.085, "mean_states_per_eV_per_atom_in_ranges_from_the_fermi_level": {"−1.5 to 0 eV": 0.32, "−0.3 to 0 eV": 0.13, "0 to 0.3 eV": 0.095, "0 to 1.5 eV": 0.52}, "shares_at_the_fermi_level_percent": {"Bi 6p": 54, "Sr 4d": 25, "Sb 5p": 8, "Bi 6s": 5, "Sb 5s": 1, "Au 5d": 1, "the rest": 7}, "states_at_the_fermi_level_per_eV_per_atom_of_its_element": {"Sr 4d": 0.048, "Au 5d": 0.004, "Bi 6s": 0.019, "Bi 6p": 0.21, "Sb 5s": 0.003, "Sb 5p": 0.03}}, "ground_state": {"method": "r²SCAN+rVV10", "program": "our DFT code", "energy_above_hull_meV_per_atom": 114, "magnetic_order": "none"}, "notes_on_the_results": {"notes": ["Within 1.5 eV of the Fermi level the density of states, per eV and atom and averaged over about 0.1 eV, is highest (0.93) at the lower end of that range. Within 1.5 eV of the Fermi level it is lowest (0.085) at the Fermi level.", "The remaining notes are on the crystal's structure and ground state.", "Spin–orbit coupling takes the ground state's density of states at the Fermi level from 0.09 to 0.11 per eV per atom."]}, "run_times": {"this_property": ["Our DFT code, r²SCAN+rVV10 single point with density of states, 2 runs (9 atoms, 175 k-points, 1,053-point k-mesh for the density of states): 50 to 53 s each on 16 vCPUs (Intel Xeon).", "Of these, the runs added for the analysis of the shells (methods run: r²SCAN+rVV10) used 14 vCPU-minutes.", "Of these, the runs added for the analysis of the Fermi level (methods run: r²SCAN+rVV10) used 13 vCPU-minutes.", "A calculation may also rest on runs that weren't added for it."]}}